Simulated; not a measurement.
{"formula": "CaInNpCl6", "space_group": "P-31c", "property": "effective masses", "method": {"name": "r²SCAN+rVV10 without spin–orbit coupling or phonons, as the bare bands' conductivity masses, averaged over each edge's carriers at 300 K", "program": "The DFT code and BoltzTraP2 26.3.1"}, "notes": ["A carrier's mass is the harmonic mean over directions.", "The distance to the next band is the least at one k-point, among the states within 0.1 eV of the edge.", "A density-of-states mass is that of one band with both spins which would hold as many carriers.", "The moments are held in their order, which a real crystal may have lost at 300 K. Another order, even of nearly the same energy, can halve or double a heavy mass.", "Values are capped at 50 mₑ. A heavier mass is only rough, and the interpolation's noise can make it far too light.", "In reality an actinide's 5f bands are much changed by spin–orbit coupling and by correlation, which are left out, so the figures for any edge that is made of them are only a rough guide.", "Coordinates of k are in the reciprocal axes of the conventional cell.", "The remaining notes are on the crystal's structure and ground state.", "A partly filled 5f shell has several states in r²SCAN, and a calculation can end in one that is up to 0.1 eV per atom above the lowest, with another gap and another ranking of the magnetic orders.", "The ground state's moments on neptunium are the spins alone, without the orbital moments that spin–orbit coupling brings. The real moments on neptunium, and their order, may be quite different, or they may vanish.", "r²SCAN puts the filled 5f levels of neptunium too high and the empty ones too low, so the real gap may be much wider than r²SCAN's, as it was by 1.5 to 2 eV in our tests of three dioxides.", "With spin–orbit coupling a gap in r²SCAN+rVV10 is usually too narrow, so it needn't be nearer the real one than the gap without.", "r²SCAN+rVV10 can choose the wrong magnetic order, or give one to a crystal that really has none."], "caution": "Some of these results are doubtful; see the notes after them.", "structure": {"cell": {"a": 7.233, "c": 12.639}, "sites": [["Ca", "2c", "1/3", "2/3", 0.25], ["In", "2b", 0, 0, 0], ["Np", "2d", "2/3", "1/3", 0.25], ["Cl", "12i", -0.0026, 0.3676, 0.6315]], "relaxed_in": "r²SCAN+rVV10", "starting_structure": "a calculated one from the Alexandria database"}, "values": {"electron_mass_mₑ": "over 50", "electron_masses_by_direction_mₑ": {"in the ab plane": "over 50", "along c": "over 50"}, "electron_density_of_states_mass_mₑ": 31, "effective_density_of_conduction_states_at_300_K_per_cm3": 4.4e+21, "conduction_bottom_at": "near k = (0.5, −0.25, 0.28)", "distance_to_the_next_conduction_band_of_its_spin_eV": 0.0, "distance_to_the_conduction_bottom_of_the_other_spin_eV": 0.83, "hole_mass_mₑ": 47, "hole_masses_by_direction_mₑ": {"in the ab plane": 40, "along c": "over 50"}, "hole_density_of_states_mass_mₑ": 16, "effective_density_of_valence_states_at_300_K_per_cm3": 1.6e+21, "valence_top_at": "near k = (0.17, 0.06, 0)", "distance_to_the_next_valence_band_of_its_spin_eV": 0.0, "distance_to_the_valence_top_of_the_other_spin_eV": 0.95}, "ground_state": {"method": "r²SCAN+rVV10", "program": "dft", "energy_above_hull_meV_per_atom": 85, "magnetic_order": "ferromagnetic", "kind_of_order_is_decided_in_this_method": false}, "notes_on_the_results": {"notes": ["The conduction band comes within 0.02 eV of its bottom at a point near k = (0.17, 0.06, 0) too.", "Electrons, whose edge lies at a point near k = (0.5, −0.25, 0.28): 390 mₑ in the ab plane and 460 along c, with a harmonic mean of 410. Their band comes within 0.02 eV of that edge at a point near k = (0.17, 0.06, 0), where the gap counts as direct. Their density-of-states mass, that of one band with both spins which would hold as many carriers as all their valleys do, is 31.1 mₑ. At the edge's own wavevector, the next band of its spin lies 0.01 eV higher. Among the states within 0.1 eV of the edge, that vertical distance falls to zero. The other spin's edge lies about 0.83 eV higher.", "Holes, whose edge lies at a point near k = (0.17, 0.06, 0): 39.5 mₑ in the ab plane and 75 along c, with a harmonic mean of 46.9. Their density-of-states mass, that of one band with both spins which would hold as many carriers as all their valleys do, is 15.7 mₑ. At the edge's own wavevector, the next band of its spin lies 0.03 eV lower. Among the states within 0.1 eV of the edge, that vertical distance falls to zero. The other spin's edge lies about 0.95 eV lower.", "The gap of these bands, 1.97 eV, is well under HSE06's, 3.83, so their edges may be other states than the real ones, or have other shapes.", "The interpolation failed our checks on a uniform k-mesh of 144 points, so these masses are from one of 320, with any finer points near the band edges.", "A check of the slopes at some points suggests that the interpolation makes the holes about 10% too heavy.", "The remaining notes are on the crystal's structure and ground state.", "The magnetic order is undecided, since the lowest states are too close to rank with confidence. The spins lie 7.2 Å or more apart and hardly couple, so they would be paramagnetic at all but the lowest temperatures."], "on_the_method": {"known_error": "We have no test on magnets or on bands as narrow as its electrons' and holes', whose masses depend strongly on the functional, and whose real carriers often hop as small polarons."}}, "run_times": {"this_property": ["r²SCAN+rVV10 single point with band energies, 10 runs (18 atoms, 75 k-points, spin-polarised): from 36 s (bands at 2 k-points) to 4.5 min (bands at 320 k-points) on 16 vCPUs (Intel Xeon), summing to 21 min.", "BoltzTraP2, band interpolation and Boltzmann transport, 2 runs (18 atoms, 14 bands): 4 s (73 irreducible k-points) and 6 s (24 irreducible k-points) on 4 vCPUs (Intel Xeon).", "Together these used 5.6 vCPU-hours."]}}